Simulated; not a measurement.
{"property": "core-level binding energies and their shifts (XPS)", "surface": "bare CoSi₂(111), ending in a Si–Co–Si trilayer", "species": "WCl5 (tungsten pentachloride), after a reaction on the surface. It is split into Cl2W (bonded to the surface's Co and Si), 2 × Cl (bonded to the surface's Si) and Cl (bonded to the surface's Co and Si). Within the adsorbate 3 W–Cl bonds opened.", "structure_from": "r²SCAN+rVV10 in our DFT code relaxed it, after a search with a learned potential. That search was for the whole adsorbate and met this product on the way, so other products may lie lower, and the barrier to it wasn't calculated. In that functional it lies at -4.73 eV from the clean slab and the free adsorbate.", "series": ["Core levels of the products of the adsorption of compounds of W on bare CoSi₂(111), ending in a Si–Co–Si trilayer, changing the ligands", "Core levels of the products of the adsorption of the compounds MCl5 on bare CoSi₂(111), ending in a Si–Co–Si trilayer, changing the central atom M", "Core levels of the products of the adsorption of WCl5 on bare silicides and aluminides, changing the compound"], "slab": "The slab was cut from the bulk crystal, with 3 Si–Co–Si trilayers. The lowest is held at the bulk's places. Here its cell has 54 Si, 27 Co, W and 5 Cl in all, on 1.10 nm², which makes 0.91 of the added species per nm².", "definition": "A binding energy is the energy that takes one electron out of that atom's core shell, with the other electrons relaxed and the nuclei held, as in the main line of an X-ray photoelectron spectrum (XPS). It counts from the Fermi level. For a shift from a gas, the clean face's work function is added. A shift is this line less the other, so that a positive one is a higher binding energy. Its initial-state part is the change in the depth of the shell's Kohn–Sham level without a hole, and its final-state part is the rest, which is negative where the hole is better screened. Satellites, multiplets and vibrations are left out.", "method": "Plane-wave PAW DFT in VASP 6.6.1, in r²SCAN, RPBE and PBEsol, all on that one structure, with a cutoff of 450 eV, real-space projectors, Gaussian smearing of 0.15 eV, a shifted 3×3 mesh, and the Coulomb kernel cut off across the vacuum. The PAW files are Si_GW, Co, W_sv_GW and Cl_GW. Each energy is the difference of two self-consistent total energies, with and without the hole (ΔSCF). The hole is spherical and has no spin, and the rest of the core is frozen. The runs have no spin. The electron goes to the Fermi level. Our own classical correction, for a charge and its mirror image with the calculated dipole, takes out the repulsion of the hole's periodic images. Charges are Bader's, from critic2, and count the hole's own. They're only a rough guide to a shift, since a hole makes its atom's basin swell, and the border between two atoms of one element moves easily. So a species' gain of Bader electrons overstates what the hole draws from the slab, most of all where its atom is bonded to the surface. A bond here is a distance within about 0.4 Å of the sum of two covalent radii.", "scale": "The calculation gives only differences, so each functional is made to match one measured line of each element, which no shift depends on: W 4f7/2 at 31.4 eV from the Fermi level in tungsten (as given by the X-Ray Data Booklet); Cl 2p3/2 at 207.39 eV in HCl gas (as given by Beach, 1985); Si 2p3/2 at 107.1 eV in SiH4 gas (our estimate from the 107.3 eV that Ozaki et al., 2016 give for Si 2p, which we take for the doublet's centre); Co 2p3/2 at 778.06 eV from the Fermi level in CoTe₂ (as given by Shelke et al., 2025).", "known_errors": "Our lab check was on faces of metals, clean and with atoms or small molecules. r²SCAN missed 19 measured shifts of the substrate's own top atoms by 0.07 eV on average, or 20% of their mean size (RPBE by 0.06 eV and PBEsol by 0.06 eV), and by 0.1 at most, and had the right sign in 15 of the 15 of 0.2 eV or more. It missed 34 binding energies by 0.20 eV on average, or 0.05% (RPBE by 0.26 eV and PBEsol by 0.27 eV), and by 0.7 at most. In a change of those from one species or surface to another it missed by 0.29 eV, or 23% of the changes' mean size. That met our own marks. It had no case like this one, with such a species on this sort of substrate, so these values' errors may be larger. A transition metal's own line in a compound is less sure: r²SCAN missed 6 measured shifts of Ti, Cr, Fe and Co between gases by 0.45 eV on average, or 18% (HSE06 by 0.30 eV). The scale of W and Co is set in a metallic crystal, and carries over to other materials less well. On such scales r²SCAN's binding energies of gases were off from measurements by -0.1 to +0.1 eV for Sn, -1.2 to -0.3 eV for Ti, -1.1 to -0.3 eV for Cr, +0.3 to +0.4 eV for Fe and +0.2 to +0.9 eV for Co (at most 0.3%), and no other element was tested. A distance between such a line and another element's has that error too, and shifts between like compounds should be surer. On the molecules by which we chose the PAW files, r²SCAN's shifts differed on average from those of all-electron PySCF, whose whole core relaxes, by 0.07 eV for W (1%; 4 molecules; 0.03 eV in the final-state part alone), 0.09 eV for Cl (3%; 7 molecules; 0.03 eV in the final-state part alone), 0.18 eV for Si (7%; 6 molecules; 0.11 eV in the final-state part alone) and 0.04 eV for Co (5%; 2 molecules; 0.17 eV in the final-state part alone). In tests on Al, Cu or Ru, a line moved by 0.02 eV on average and 0.07 at most with the holes twice as far apart, at the same coverage (6 holes, in PBEsol); by 0.01 eV on average and 0.02 at most with a finer k-mesh (6 holes, in PBEsol); by 0.04 eV on average and 0.14 at most with a cutoff of 600 eV and exact projectors (6 holes, in r²SCAN). At the top of a tall species the holes' distance moved one by 0.11 eV. No thicker slab of a metal was tested. No shift of a surface species from a free molecule was checked against measurements, and such a one also has the error of the face's vacuum level. The lines are for this coverage, and include the field of the species in the other cells. In three PBEsol tests outside metals, a quarter of the coverage moved a line by 0.14 to 0.37 eV, or 14 to 27% of the species' change to the vacuum level. A line also depends on its structure: bonds 0.02 Å shorter moved one molecule's Hf 4f by 0.22 eV.", "not_calculated": "The lines of 3 further sorts of atom in or beside the species.", "substrate": {"about": "Its own lines are of a hole in a supercell of 81 atoms of the bulk crystal, at the slab's calculated lattice. The scales' crystals have lattices of their own, so even a pure metal's line can differ a little from the one that sets its scale.", "binding_energy_eV": {"Co 2p3/2": {"r²SCAN": 778.54, "RPBE": 778.61, "PBEsol": 778.59}, "Si 2p3/2": {"r²SCAN": 99.39, "RPBE": 99.5, "PBEsol": 99.58}}, "clean_face's_work_function_eV": {"r²SCAN": 5.29, "RPBE": 5.06, "PBEsol": 5.2}, "work_function_with_the_species_in_r²SCAN_eV": 5.45}, "lines": [{"line": "W 4f7/2", "atom": "W1", "which_is": "W in Cl2W, bonded to 2 Cl, and to 4 Si and 3 Co of the surface", "atoms_like_it_with_itself": 1, "bond_lengths_ang": {"Cl": [2.28, 2.61], "surface Si": [2.41, 2.43, 2.51, 2.59], "surface Co": [2.59, 2.65, 2.73]}, "height_over_the_clean_face's_outermost_heavy_atom_ang": 1.0, "binding_energy_eV": {"r²SCAN": 31.44, "RPBE": 31.39, "PBEsol": 31.38}, "shifts": [{"from": "free WF6's W bonded to 6 F", "eV": {"r²SCAN": -9.13, "RPBE": -8.73, "PBEsol": -8.6}, "initial-state_part_in_r²SCAN_eV": -4.81, "final-state_part_in_r²SCAN_eV": -4.32}], "in_r²SCAN": {"bader_charge_without_and_with_the_hole_e": [0.87, 0.17], "species'_gain_of_bader_electrons_with_the_hole": 1.61, "correction_for_the_hole's_images_already_included_eV": 0.0}}, {"line": "Cl 2p3/2", "atom": "Cl2", "which_is": "Cl, bonded to Si and Co of the surface", "atoms_like_it_with_itself": 1, "bond_lengths_ang": {"surface Si": [2.2], "surface Co": [2.37]}, "height_over_the_clean_face's_outermost_heavy_atom_ang": 1.8, "binding_energy_eV": {"r²SCAN": 198.62, "RPBE": 198.65, "PBEsol": 198.71}, "shifts": [{"from": "free HCl's Cl bonded to H", "eV": {"r²SCAN": -3.48, "RPBE": -3.68, "PBEsol": -3.48}, "initial-state_part_in_r²SCAN_eV": 0.71, "final-state_part_in_r²SCAN_eV": -4.19}], "in_r²SCAN": {"bader_charge_without_and_with_the_hole_e": [-0.64, -0.07], "species'_gain_of_bader_electrons_with_the_hole": 0.49, "correction_for_the_hole's_images_already_included_eV": -0.01}}, {"line": "Cl 2p3/2", "atom": "Cl3", "which_is": "Cl, bonded to Si of the surface", "atoms_like_it_with_itself": 2, "bond_lengths_ang": {"surface Si": [2.08]}, "height_over_the_clean_face's_outermost_heavy_atom_ang": 2.0, "binding_energy_eV": {"r²SCAN": 198.21, "RPBE": 198.25, "PBEsol": 198.27}, "shifts": [{"from": "free HCl's Cl bonded to H", "eV": {"r²SCAN": -3.89, "RPBE": -4.09, "PBEsol": -3.92}, "initial-state_part_in_r²SCAN_eV": 0.04, "final-state_part_in_r²SCAN_eV": -3.93}], "in_r²SCAN": {"bader_charge_without_and_with_the_hole_e": [-0.72, -0.06], "species'_gain_of_bader_electrons_with_the_hole": 0.47, "correction_for_the_hole's_images_already_included_eV": -0.01}}, {"line": "Cl 2p3/2", "atom": "Cl4", "which_is": "Cl in Cl2W, bonded to W, and to Si of the surface", "atoms_like_it_with_itself": 1, "bond_lengths_ang": {"W": [2.61], "surface Si": [2.2]}, "height_over_the_clean_face's_outermost_heavy_atom_ang": 2.3, "binding_energy_eV": {"r²SCAN": 198.61, "RPBE": 198.64, "PBEsol": 198.68}, "shifts": [{"from": "free HCl's Cl bonded to H", "eV": {"r²SCAN": -3.49, "RPBE": -3.7, "PBEsol": -3.51}, "initial-state_part_in_r²SCAN_eV": 0.66, "final-state_part_in_r²SCAN_eV": -4.15}], "in_r²SCAN": {"bader_charge_without_and_with_the_hole_e": [-0.66, -0.07], "species'_gain_of_bader_electrons_with_the_hole": 0.65, "correction_for_the_hole's_images_already_included_eV": -0.01}}, {"line": "Cl 2p3/2", "atom": "Cl5", "which_is": "Cl in Cl2W, bonded to W", "atoms_like_it_with_itself": 1, "bond_lengths_ang": {"W": [2.28]}, "height_over_the_clean_face's_outermost_heavy_atom_ang": 3.1, "binding_energy_eV": {"r²SCAN": 197.95, "RPBE": 198.04, "PBEsol": 198.09}, "shifts": [{"from": "free HCl's Cl bonded to H", "eV": {"r²SCAN": -4.15, "RPBE": -4.29, "PBEsol": -4.1}, "initial-state_part_in_r²SCAN_eV": -0.21, "final-state_part_in_r²SCAN_eV": -3.94}], "in_r²SCAN": {"bader_charge_without_and_with_the_hole_e": [-0.51, 0.03], "species'_gain_of_bader_electrons_with_the_hole": 0.85, "correction_for_the_hole's_images_already_included_eV": -0.05}}, {"line": "Si 2p3/2", "atom": "Si6", "which_is": "surface Si bonded to 3 Co and 2 Si, and to Cl and W of the species", "atoms_like_it_with_itself": 1, "bond_lengths_ang": {"Co": [2.17, 2.32, 2.34], "Si": [2.56, 2.57], "species Cl": [2.2], "species W": [2.51]}, "height_over_the_clean_face's_outermost_heavy_atom_ang": 0.1, "binding_energy_eV": {"r²SCAN": 99.64, "RPBE": 99.68, "PBEsol": 99.77}, "shifts": [{"from": "the substrate's own line", "eV": {"r²SCAN": 0.25, "RPBE": 0.19, "PBEsol": 0.19}, "initial-state_part_in_r²SCAN_eV": 0.21, "final-state_part_in_r²SCAN_eV": 0.04}], "in_r²SCAN": {"bader_charge_without_and_with_the_hole_e": [0.79, -0.09], "correction_for_the_hole's_images_already_included_eV": 0.0}}, {"line": "Co 2p3/2", "atom": "Co7", "which_is": "surface Co bonded to 7 Si, and to Cl of the species", "atoms_like_it_with_itself": 1, "bond_lengths_ang": {"Si": "2.26 to 2.38", "species Cl": [2.37]}, "height_over_the_clean_face's_outermost_heavy_atom_ang": -0.5, "binding_energy_eV": {"r²SCAN": 778.34, "RPBE": 778.39, "PBEsol": 778.4}, "shifts": [{"from": "the substrate's own line", "eV": {"r²SCAN": -0.2, "RPBE": -0.21, "PBEsol": -0.19}, "initial-state_part_in_r²SCAN_eV": -0.06, "final-state_part_in_r²SCAN_eV": -0.14}], "in_r²SCAN": {"bader_charge_without_and_with_the_hole_e": [-0.84, -0.57], "correction_for_the_hole's_images_already_included_eV": 0.0}}, {"line": "Si 2p3/2", "atom": "Si8", "which_is": "surface Si bonded to 3 Co and Si, and to Cl and W of the species", "atoms_like_it_with_itself": 1, "bond_lengths_ang": {"Co": [2.27, 2.28, 2.29], "Si": [2.59], "species Cl": [2.2], "species W": [2.43]}, "height_over_the_clean_face's_outermost_heavy_atom_ang": 0.1, "binding_energy_eV": {"r²SCAN": 99.6, "RPBE": 99.65, "PBEsol": 99.74}, "shifts": [{"from": "the substrate's own line", "eV": {"r²SCAN": 0.21, "RPBE": 0.16, "PBEsol": 0.16}, "initial-state_part_in_r²SCAN_eV": 0.13, "final-state_part_in_r²SCAN_eV": 0.08}], "in_r²SCAN": {"bader_charge_without_and_with_the_hole_e": [0.79, -0.11], "correction_for_the_hole's_images_already_included_eV": 0.0}}, {"line": "Si 2p3/2", "atom": "Si9", "which_is": "surface Si bonded to 4 Co and 3 Si, and to W of the species", "atoms_like_it_with_itself": 1, "bond_lengths_ang": {"Co": [2.18, 2.3, 2.31, 2.32], "Si": [2.56, 2.57, 2.58], "species W": [2.59]}, "height_over_the_clean_face's_outermost_heavy_atom_ang": -1.6, "binding_energy_eV": {"r²SCAN": 99.35, "RPBE": 99.44, "PBEsol": 99.52}, "shifts": [{"from": "the substrate's own line", "eV": {"r²SCAN": -0.04, "RPBE": -0.06, "PBEsol": -0.06}, "initial-state_part_in_r²SCAN_eV": 0.01, "final-state_part_in_r²SCAN_eV": -0.05}], "in_r²SCAN": {"bader_charge_without_and_with_the_hole_e": [0.5, -0.51], "correction_for_the_hole's_images_already_included_eV": 0.0}}], "agreement_of_the_functionals": {"shifts_whose_sign_they_agree_on": 8, "shifts_whose_sign_they_disagree_on": 0, "other_shifts_within_0.1_eV_of_zero_in_one_or_more": 1, "their_mean_span": "0.17 eV, or 6% of the shifts' mean size"}, "clean_face's_top_atoms'_binding_energies_in_r²SCAN_eV": ["Si bonded to 3 Co and 3 Si, 0.0 Å deep: 98.54", "Co bonded to 7 Si, 0.7 Å deep: 778.24", "Si bonded to 4 Co and 3 Si, 1.4 Å deep: 99.23", "Si bonded to 4 Co, 2.9 Å deep: 99.33"], "structure": {"about": "In Å, with z along the outward normal. The atoms with lines are numbered, and the rest of the species and the slab's nearest atoms follow.", "cell_ang": [[11.259, 0.0, 0.0], [-5.629, 9.75, 0.0], [0.0, 0.0, 21.0]], "atoms": ["W1 0.00 0.00 0.00", "Cl2 3.26 1.90 0.75", "Cl3 -3.67 -2.15 1.00", "Cl4 0.06 -2.28 1.28", "Cl5 -0.08 0.88 2.10", "Si6 0.09 -2.34 -0.91", "Co7 3.87 2.20 -1.52", "Si8 1.95 1.16 -0.86", "Si9 0.08 0.06 -2.59", "Cl -5.60 -5.26 0.99", "Si -5.55 -5.36 -1.08", "Si -3.67 -2.14 -1.07", "Co 0.09 -4.33 -1.79", "Co 0.10 0.06 -4.77", "Si 3.84 4.44 -1.21", "Co 0.09 2.17 -1.66", "Si 5.80 1.09 -1.11", "Co 1.88 -1.01 -1.58", "Co -1.71 -1.03 -1.64", "Si 5.72 3.25 -2.47", "Si 3.78 0.05 -2.43", "Si 1.95 3.23 -2.42", "Si 3.86 2.21 -3.90", "Si -1.88 1.22 -0.90", "Si 1.97 -1.03 -3.94", "Si 1.95 -3.16 -2.47", "Si -1.78 -1.03 -3.99", "Si -1.78 -3.15 -2.48", "Si 0.10 2.23 -3.97", "Co 3.81 -4.28 -1.80", "Co 5.69 -1.03 -1.76", "Si 1.96 -5.38 -1.14", "Co 1.97 5.45 -1.87"]}, "run_times": ["the ground state of a slab in VASP, in PBEsol and then RPBE and then r²SCAN (87 atoms): 2,337 s on 16 vCPUs (AMD EPYC).", "a core hole of a slab in VASP, in PBEsol and then RPBE and then r²SCAN, 9 runs (87 atoms): 1,680 to 2,922 s each on 16 vCPUs (AMD EPYC, Intel Xeon)."]}